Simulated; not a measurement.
{"title": "Pb in place of Si, by its depth in Si(001)-2×1, with its top layer of P", "sort": "surface segregation", "process": "epitaxy on Si from the vapour, or its doping, pretreatment or contamination", "equation": "Pb (deep) + Si (shallow) → Pb (shallow) + Si (deep)", "surface": "Si(001)-2×1, with its top layer of P: rows of dimers, eight to a cell. It is clean.", "series": [{"series": "surface segregation, as the dopant changes (crystal: Si; face: (001)-2×1; cover: none; top layers: with its top layer of P; where the dopant replaces only Si, whose outermost layer is the buried second one)", "what_changes": "the dopant", "here": "Pb"}, {"series": "surface segregation, as the top layers change (dopant: Pb; crystal: Si; face: (001)-2×1; cover: none)", "what_changes": "the top layers", "here": "with its top layer of P, where the dopant replaces only Si, whose outermost layer is the buried second one"}], "method": {"slab": "The slab has 14 atomic layers, and was built at the bulk's r²SCAN+rVV10 lattice constants. Its lowest two layers are held, as is the underside's ending of H. The top's reconstruction and cover were chosen, and weren't tested against others. The dopant was relaxed from the lattice's sites. No other form, such as an interstitial, was searched for. For this record DFT relaxed all but the 64 held atoms of the slab's 256 (PbSi₂₀₇P₁₆H₃₂), in a periodic cell of 15.37 by 15.37 Å at 90° (2.36 nm²) that is 32.5 Å high.", "dft": "Plane-wave PAW DFT in our DFT code, with a cutoff of 510 eV (around which the plane waves fade out), the single k-point (0.25, 0.25), Gaussian smearing of 0.02 eV and a dipole correction. Structures were converged on r²SCAN+rVV10's own forces, to 0.03 eV/Å unless a doubt says otherwise, by our optimiser, in which a learned potential only chooses the next point. Each energy is then a single point with a search for lower electronic states, magnetic ones included. The values in HSE06-D3(BJ), rev-vdW-DF2 and RPBE are such single points on r²SCAN+rVV10's structures, and not those methods' own minima or saddles. RPBE has no dispersion term, so can put a state that dispersion binds, as it does a large adsorbed molecule, far too high. The values on a finer k-mesh are single points on the same structures. VASP 6.6.1 repeated r²SCAN+rVV10's single points, with its own PAW datasets and a cutoff of 600 eV.", "search": "Each slab was relaxed by DFT from the built lattice, with no search for rebuilt forms, so a lower form may exist."}, "known_errors": ["This sort of step missed our check against measurements. Against 6 measured segregation enthalpies on Si(001) and Ge(001), r²SCAN+rVV10 was off by 0.29 eV on average (53% of their mean size), and too low in 4. On the same structures the error was 0.30 eV (53%) in HSE06-D3(BJ), 0.26 eV (47%) in rev-vdW-DF2, 0.28 eV (51%) in RPBE. Of 9 differences over 0.3 eV between those cases, r²SCAN+rVV10 had the right sign in 8, and was off by 0.39 eV (72%) on average. The references are all one laboratory's, from growth that may not have reached equilibrium, and no compound was checked.", "On our structures, mostly of non-metals, VASP's single points repeated 133 of r²SCAN+rVV10's barriers to 0.008 eV on average (1% of their mean size), and 159 reaction energies to 0.012 eV (1%). A finer k-mesh moved such values by under 0.01 eV on average (under 1%), and by 0.17 eV at most.", "Segregation energies can depend more on the k-mesh than that average, where the dopant gives a carrier. A dopant can also give its carrier to the surface's own states, and its energy then needn't have levelled off by the deep reference's layer.", "Energies are electronic ones, extrapolated to no smearing, with no zero-point, thermal or entropy terms and no spin–orbit coupling. They hold for this slab and coverage, and the slab's size wasn't varied for this case."], "doubts": ["Some of these results are doubtful; see the notes after them."], "values": [{"quantity": "segregation energy to the second atomic layer", "definition": "The neutral slab's energy with the Pb atom there, less that with it in the ninth atomic layer, so it's negative where the shallower site is favoured. There is one Pb atom to 236 Å² of the face, so neither state is the dilute bulk's.", "eV": {"r²SCAN+rVV10": -0.73, "HSE06-D3(BJ)": -0.65, "rev-vdW-DF2": -0.76, "RPBE": -0.78, "r²SCAN+rVV10 on a finer k-mesh": -0.73, "r²SCAN+rVV10 in VASP": -0.75}, "agreement": "The slab's 3 methods with dispersion agree on the sign, and span 0.11 eV, or 15% of r²SCAN+rVV10's value. RPBE, without dispersion, has the same sign as r²SCAN+rVV10."}, {"quantity": "segregation energy to the third atomic layer (between the dimer rows)", "definition": "As for the value before, at this site.", "eV": {"r²SCAN+rVV10": -0.59, "HSE06-D3(BJ)": -0.57, "rev-vdW-DF2": -0.58, "RPBE": -0.6, "r²SCAN+rVV10 on a finer k-mesh": -0.59, "r²SCAN+rVV10 in VASP": -0.6}, "agreement": "The slab's 3 methods with dispersion agree on the sign, and span 0.02 eV, or 3% of r²SCAN+rVV10's value. RPBE, without dispersion, has the same sign as r²SCAN+rVV10."}, {"quantity": "segregation energy to the third atomic layer (under a dimer row)", "definition": "As for the value before, at this site.", "eV": {"r²SCAN+rVV10": 0.46, "HSE06-D3(BJ)": 0.52, "rev-vdW-DF2": 0.41, "RPBE": 0.42, "r²SCAN+rVV10 on a finer k-mesh": 0.46, "r²SCAN+rVV10 in VASP": 0.46}, "agreement": "The slab's 3 methods with dispersion agree on the sign, and span 0.11 eV, or 24% of r²SCAN+rVV10's value. RPBE, without dispersion, has the same sign as r²SCAN+rVV10."}, {"quantity": "segregation energy to the fourth atomic layer (between the dimer rows)", "definition": "As for the value before, at this site.", "eV": {"r²SCAN+rVV10": -0.43, "HSE06-D3(BJ)": -0.4, "rev-vdW-DF2": -0.41, "RPBE": -0.42, "r²SCAN+rVV10 on a finer k-mesh": -0.43, "r²SCAN+rVV10 in VASP": -0.43}, "agreement": "The slab's 3 methods with dispersion agree on the sign, and span 0.03 eV, or 7% of r²SCAN+rVV10's value. RPBE, without dispersion, has the same sign as r²SCAN+rVV10."}, {"quantity": "segregation energy to the fourth atomic layer (under a dimer row)", "definition": "As for the value before, at this site.", "eV": {"r²SCAN+rVV10": 0.33, "HSE06-D3(BJ)": 0.35, "rev-vdW-DF2": 0.3, "RPBE": 0.32, "r²SCAN+rVV10 on a finer k-mesh": 0.33, "r²SCAN+rVV10 in VASP": 0.33}, "agreement": "The slab's 3 methods with dispersion agree on the sign, and span 0.05 eV, or 15% of r²SCAN+rVV10's value. RPBE, without dispersion, has the same sign as r²SCAN+rVV10."}, {"quantity": "segregation energy to the sixth atomic layer", "definition": "As for the value before, at this site.", "eV": {"r²SCAN+rVV10": -0.02, "HSE06-D3(BJ)": -0.02, "rev-vdW-DF2": -0.02, "RPBE": -0.02, "r²SCAN+rVV10 on a finer k-mesh": -0.02, "r²SCAN+rVV10 in VASP": -0.02}, "agreement": "The slab's 3 methods with dispersion agree on the sign, and span 0.00 eV."}], "states": {"about": "All of these are r²SCAN+rVV10's, unless a key names another method. An atom's number is its place in the cell, and a bonded neighbour is any atom within about 1.3 times the sum of the covalent radii, which at a saddle can be a mere contact. Bader's charges are left out where their basins were doubtful, and on a slab with covalent bonds between like atoms, where their signs can mislead. Löwdin's are on another scale, and are too positive by the electrons that their orbitals miss, as their mean shows. A slab's gap and edges are those of the whole thin slab at its k-points, surface states and underside included, so they aren't the material's own. Those points omit Γ, so they can overstate even the slab's gap, and serve only to compare states. The dipole is the whole cell's, and is positive where its positive end is on top.", "each": [{"state": "Pb in the second atomic layer", "formula": "PbSi₂₀₇P₁₆H₃₂", "forms_relaxed_by_dft": 4, "bonded_neighbours_Å": {"Pb23": "Si39 2.61, Si38 2.65, P11 2.70, P7 2.70"}, "loewdin_charges_e": {"Pb23": 0.27, "mean of all atoms": 0.04}, "gap_eV": {"r²SCAN+rVV10": 1.18, "HSE06-D3(BJ)": 1.6}, "band_edges_from_the_vacuum_eV": {"r²SCAN+rVV10": {"highest_filled": -5.83, "lowest_empty": -4.66}, "HSE06-D3(BJ)": {"highest_filled": -6.08, "lowest_empty": -4.48}}, "dipole_e_Å": -1.1, "positions_Å": "P7 8.61 3.57 24.77; P11 8.61 7.96 24.77; Pb23 7.78 5.77 23.45; Si38 5.53 5.77 22.04; Si39 9.70 5.77 21.68"}, {"state": "Pb in the third atomic layer (between the dimer rows)", "formula": "PbSi₂₀₇P₁₆H₃₂", "forms_relaxed_by_dft": 2, "bonded_neighbours_Å": {"Pb38": "Si22 2.62, Si23 2.62, Si58 2.63, Si54 2.63"}, "loewdin_charges_e": {"Pb38": 0.09, "mean of all atoms": 0.04}, "gap_eV": {"r²SCAN+rVV10": 1.17, "HSE06-D3(BJ)": 1.6}, "band_edges_from_the_vacuum_eV": {"r²SCAN+rVV10": {"highest_filled": -5.82, "lowest_empty": -4.65}, "HSE06-D3(BJ)": {"highest_filled": -6.07, "lowest_empty": -4.47}}, "dipole_e_Å": -1.1, "positions_Å": "Si22 3.41 5.77 23.44; Si23 8.12 5.77 23.44; Pb38 5.77 5.77 22.28; Si54 5.77 3.70 20.64; Si58 5.77 7.83 20.64"}, {"state": "Pb in the third atomic layer (under a dimer row)", "formula": "PbSi₂₀₇P₁₆H₃₂", "forms_relaxed_by_dft": 2, "bonded_neighbours_Å": {"Pb39": "Si59 2.53, Si55 2.53, Si23 2.56, Si24 2.56"}, "loewdin_charges_e": {"Pb39": 0.08, "mean of all atoms": 0.04}, "gap_eV": {"r²SCAN+rVV10": 1.16, "HSE06-D3(BJ)": 1.58}, "band_edges_from_the_vacuum_eV": {"r²SCAN+rVV10": {"highest_filled": -5.8, "lowest_empty": -4.64}, "HSE06-D3(BJ)": {"highest_filled": -6.04, "lowest_empty": -4.46}}, "dipole_e_Å": -1.11, "positions_Å": "Si23 7.80 5.77 23.44; Si24 11.42 5.77 23.44; Pb39 9.61 5.77 21.64; Si55 9.61 3.64 20.26; Si59 9.61 7.89 20.26"}, {"state": "Pb in the fourth atomic layer (between the dimer rows)", "formula": "PbSi₂₀₇P₁₆H₃₂", "forms_relaxed_by_dft": 2, "bonded_neighbours_Å": {"Pb58": "Si38 2.61, Si42 2.61, Si74 2.61, Si75 2.61"}, "loewdin_charges_e": {"Pb58": 0.1, "mean of all atoms": 0.04}, "gap_eV": {"r²SCAN+rVV10": 1.18, "HSE06-D3(BJ)": 1.61}, "band_edges_from_the_vacuum_eV": {"r²SCAN+rVV10": {"highest_filled": -5.81, "lowest_empty": -4.63}, "HSE06-D3(BJ)": {"highest_filled": -6.06, "lowest_empty": -4.46}}, "dipole_e_Å": -1.11, "positions_Å": "Si38 5.77 5.59 22.33; Si42 5.77 9.79 22.33; Pb58 5.77 7.69 20.77; Si74 3.77 7.69 19.08; Si75 7.76 7.69 19.08"}, {"state": "Pb in the fourth atomic layer (under a dimer row)", "formula": "PbSi₂₀₇P₁₆H₃₂", "forms_relaxed_by_dft": 2, "bonded_neighbours_Å": {"Pb59": "Si39 2.53, Si43 2.53, Si75 2.55, Si76 2.55"}, "loewdin_charges_e": {"Pb59": 0.06, "mean of all atoms": 0.04}, "gap_eV": {"r²SCAN+rVV10": 1.19, "HSE06-D3(BJ)": 1.62}, "band_edges_from_the_vacuum_eV": {"r²SCAN+rVV10": {"highest_filled": -5.83, "lowest_empty": -4.63}, "HSE06-D3(BJ)": {"highest_filled": -6.08, "lowest_empty": -4.46}}, "dipole_e_Å": -1.12, "positions_Å": "Si39 9.61 5.60 21.81; Si43 9.61 9.77 21.81; Pb59 9.61 7.69 20.38; Si75 7.41 7.69 19.09; Si76 11.81 7.69 19.09"}, {"state": "Pb in the sixth atomic layer", "formula": "PbSi₂₀₇P₁₆H₃₂", "forms_relaxed_by_dft": 2, "bonded_neighbours_Å": {"Pb87": "Si102 2.56, Si75 2.57, Si71 2.57, Si103 2.59"}, "loewdin_charges_e": {"Pb87": 0.08, "mean of all atoms": 0.04}, "gap_eV": {"r²SCAN+rVV10": 1.18, "HSE06-D3(BJ)": 1.61}, "band_edges_from_the_vacuum_eV": {"r²SCAN+rVV10": {"highest_filled": -5.83, "lowest_empty": -4.65}, "HSE06-D3(BJ)": {"highest_filled": -6.08, "lowest_empty": -4.46}}, "dipole_e_Å": -1.11, "positions_Å": "Si71 7.60 3.67 19.35; Si75 7.60 7.86 19.35; Pb87 7.62 5.77 17.85; Si102 5.58 5.77 16.31; Si103 9.78 5.77 16.42"}, {"state": "Pb in the ninth atomic layer", "formula": "PbSi₂₀₇P₁₆H₃₂", "forms_relaxed_by_dft": 2, "bonded_neighbours_Å": {"Pb139": "Si122 2.57, Si151 2.57, Si155 2.57, Si123 2.58"}, "loewdin_charges_e": {"Pb139": 0.08, "mean of all atoms": 0.04}, "gap_eV": {"r²SCAN+rVV10": 1.18, "HSE06-D3(BJ)": 1.62}, "band_edges_from_the_vacuum_eV": {"r²SCAN+rVV10": {"highest_filled": -5.83, "lowest_empty": -4.65}, "HSE06-D3(BJ)": {"highest_filled": -6.08, "lowest_empty": -4.46}}, "dipole_e_Å": -1.11, "positions_Å": "Si122 5.59 7.69 15.23; Si123 9.79 7.69 15.32; Pb139 7.71 7.69 13.79; Si151 7.70 5.60 12.30; Si155 7.70 9.78 12.30"}]}, "notes_on_the_results": {"doubts": ["As DFT relaxed the state “Pb in the third atomic layer (under a dimer row)”, P8–Pb39 and P11–Pb39 parted."]}, "run_times": ["r²SCAN+rVV10 relaxation in our DFT code, with the learned potential PET-MAD choosing the steps, 16 runs (256 atoms): 197 to 592 s each on 16 vCPUs (AMD EPYC, Intel Xeon).", "r²SCAN+rVV10 single point in our DFT code, with a search for lower electronic states, 16 runs (256 atoms): 198 to 1,477 s each on 16 vCPUs (AMD EPYC, AMD EPYC 9755, Intel Xeon, Intel Xeon 6975P-C).", "rev-vdW-DF2 single point in our DFT code, with a search for lower electronic states, 7 runs (256 atoms): 199 to 594 s each on 16 vCPUs (AMD EPYC, AMD EPYC 9755, Intel Xeon, Intel Xeon 6975P-C).", "RPBE single point in our DFT code, with a search for lower electronic states, 7 runs (256 atoms): 176 to 275 s each on 16 vCPUs (AMD EPYC, AMD EPYC 9755, Intel Xeon 6975P-C).", "HSE06-D3(BJ) single point in our DFT code, with a search for lower electronic states, 7 runs (256 atoms): 35 to 48 s each on one H100.", "r²SCAN+rVV10 single point in our DFT code, with a search for lower electronic states, 6 runs (256 atoms): 535 to 831 s each on 60 vCPUs (AMD EPYC).", "a run of our DFT code that needed more memory (256 atoms): 655 s on 60 vCPUs (AMD EPYC).", "r²SCAN+rVV10 single point in our DFT code, with a search for lower electronic states (256 atoms): 686 s on 32 vCPUs (AMD EPYC)."]}